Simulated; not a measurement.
{"property": "adsorption energy", "adsorbate": "aniline", "adsorbate_name": "aniline", "adsorbate_formula": "C6H7N", "surface": "bare rutile GeO₂(110)", "series": ["Adsorption of aniline on the bare (110) faces of rutile oxides, changing the metal"], "definition": "The energy of the slab with one adsorbate, less those of the relaxed clean slab and the free adsorbate, so that a negative one means binding. It has no zero-point, thermal or spin–orbit term.", "method": "Plane-wave PAW DFT, with a dipole correction and Gaussian smearing of 0.01 eV, extrapolated to none. r²SCAN+rVV10 relaxed the slabs at a cutoff of 570 eV with the Γ point. rev-vdW-DF2, RPBE-D3, HSE06-D3 and ωB97M-V are self-consistent single points on those structures, at 510 eV (570 for ωB97M-V). D3 is the dftd3 library's, with zero damping for RPBE and Becke–Johnson damping for HSE06. The free adsorbate is in a box, at Γ, relaxed from a conformer that the learned potential OrbMol chose. The DFT code's cutoffs are the middle of a smooth edge, and its single points have its search for lower electronic states. The slab's runs have no spin, and that with the adsorbate was tested for a magnetic state.", "slab": "The slab was cut from the bulk crystal, with 4 trilayers, of which the lowest 2 are held. Its back is bare and relaxed. Its cell has 96 O and 48 Ge, and one adsorbate on one side, which is 0.93 per nm².", "search": "The learned potential PET-MAD with D3 and another learned potential proposed poses from 240 starts and 64 further moves. DFT took a few steps in 10 trials, and went on to relax 3. The search was for the whole molecule, and didn't look for its reactions, whose products may lie much lower. Starts were put in contact, so a barrier may lie between the gas and a structure here.", "known_errors": "Against 25 measured energies of small molecules on bare MgO, TiO₂ and ZnO, r²SCAN+rVV10 passed our check. It missed them by 0.12 eV on average (20% of their mean), always binding too strongly, and changes between like cases by 0.08 eV (23%). The other methods' errors in the energies were 9% in rev-vdW-DF2, 17% in RPBE-D3, 24% in HSE06-D3 and 19% in ωB97M-V. In 76 adsorptions of molecules on silicon and, less often, its oxide and nitride, mostly weak ones, the mean differences from our values corrected to CCSD(T) were 8% (0.05 eV) for r²SCAN+rVV10, 10% for rev-vdW-DF2, 12% for ωB97M-V, 15% for RPBE-D3 and 17% for HSE06-D3. In 70 random cases, two searches that were at least as thorough as this one differed by over 0.05 eV in five (by up to 1.2 eV, or about 50%), and in a sixth only one of them found a minimum with the molecule whole. So a lower structure is missed in a few per cent or more. In 25 cases, 1.3 to 2 times the area moved the energy by 0.02 eV on average (1%), and 0.19 at most. In 27 cases on nine crystalline faces, a slab half as thick again moved it by 0.01 eV on average (1%) and 0.08 at most, but on rutile TiO₂(110) the thickness moved it by up to 0.3 eV (12%).", "notes": ["Binding on this face changes with the number of layers. On the bare slab, split water is bound about 0.1 eV (7%) more weakly than with five or six."], "adsorption_energy_eV": {"r²SCAN+rVV10": -2.22, "rev-vdW-DF2": -1.94, "RPBE-D3": -1.8, "HSE06-D3": -2.26, "ωB97M-V": -2.34}, "agreement": "The 5 functionals agree on the sign. They span 0.54 eV, or 24% of r²SCAN+rVV10's value.", "log10_of_the_desorption_rate_per_s": {"about": "Only an estimate, which takes the binding energy for the barrier. Its prefactor of 1e16 per second is assumed, and could be off by two or three powers of ten. Each 0.1 eV of error in the energy is about another, and r²SCAN+rVV10 mostly binds too strongly, so the true rate is probably higher, and may lie outside the range. A reaction may come first.", "150 °C": {"r²SCAN+rVV10": -10, "range_over_the_functionals": [-12, -5]}, "300 °C": {"r²SCAN+rVV10": -4, "range_over_the_functionals": [-5, 0]}}, "in_r²SCAN+rVV10": {"geometry": {"about": "A bond here is a distance within 0.4 Å of the sum of two covalent radii, or 0.3 Å with H.", "binding": "Its N is bonded to 1 Ge of the surface. It donates 1 hydrogen bond.", "bonds_to_the_surface": {"adsorbate N (which had bonds to 1 C and 2 H) to surface Ge (which had bonds to 5 O)": {"ang": [2.08], "bond_index_ICOBI": [0.47]}}, "hydrogen_bonds_ang": [{"adsorbate N–H···O": 1.96}], "height_of_its_lowest_N_over_the_outermost_O_ang": 0.81, "its_most_changed_bonds_free_and_adsorbed_ang": {"C–N": [[1.39, 1.45]], "N–H": [[1.007, 1.036], [1.007, 1.017]], "C–C": [[1.399, 1.386], [1.386, 1.393], [1.399, 1.393], [1.386, 1.389]]}, "angles_free_and_adsorbed_deg": {"at its bonded N": [[112.3, 115.4, 115.4], [109.0, 110.0, 111.9]]}, "largest_move_in_the_slab_but_for_H_ang": {"Ge": 0.19}, "shortest_distance_to_its_periodic_images_ang": 5.73}, "parts_of_the_energy_eV": {"straining_the_slab": 0.56, "straining_the_adsorbate": 0.1, "between_its_periodic_images_without_the_slab": 0.0, "joining_the_two_in_those_shapes": -2.88}, "rVV10's_term_within_the_whole_eV": -0.54, "bader_charges_e": {"net_on_the_adsorbate's_atoms": 0.23, "at_its_closest_bonds_before_and_after": {"adsorbate N (which had bonds to 1 C and 2 H)": [-1.15, -1.19], "surface Ge (which had bonds to 5 O)": [2.53, 2.52]}}, "dipole_of_the_free_adsorbate_debye": 1.7, "shift_of_the_vacuum_level_on_adsorption_eV": -1.24, "other_relaxed_structures": [{"binding": "Its N is bonded to 1 Ge of the surface.", "closest_bonds": ["adsorbate N (which had bonds to 1 C and 2 H) to surface Ge (which had bonds to 5 O), 2.09 Å"], "energy_from_the_same_zero_eV": -2.14}], "structure": {"about": "In Å, from the slab's nearest atom, with z along the outward normal.", "cell_ang": [[10.619, 0.0, 0.0], [3.333, 10.083, 0.0], [0.0, 0.0, 33.0]], "adsorbate": ["N 1.67 -2.23 0.81", "C 2.90 -1.98 1.55", "C 3.50 -3.02 2.23", "C 4.72 -2.80 2.87", "C 5.33 -1.56 2.81", "C 4.70 -0.51 2.15", "C 3.47 -0.71 1.52", "H 1.21 -3.06 1.18", "H 1.02 -1.43 0.86", "H 3.06 -4.01 2.23", "H 5.20 -3.62 3.38", "H 6.29 -1.40 3.28", "H 5.14 0.48 2.13", "H 2.95 0.13 1.08"], "nearest_atoms_of_the_slab": ["O 0.00 0.00 0.00", "O 2.25 1.75 0.00", "Ge 1.77 -2.45 -1.26", "O 3.56 -4.95 0.00", "O -0.13 -2.37 -1.21", "O 2.27 -0.62 -1.28", "O 1.24 -4.26 -1.16", "O 3.64 -2.54 -1.22", "O 4.59 1.02 -1.16", "Ge 4.10 -0.77 -1.45", "Ge 1.12 0.91 -1.11", "Ge -1.22 -0.79 -1.08", "O 5.91 -3.30 0.01", "Ge 3.43 2.59 -1.07", "Ge -0.57 -4.14 -1.48", "O -2.38 -1.61 0.02", "O 5.94 -0.86 -1.15", "O 4.60 3.42 0.02", "Ge 4.74 -4.12 -1.08", "Ge 2.41 -5.81 -1.08", "O -0.08 0.09 -2.43", "Ge 6.42 0.91 -1.46"]}}, "orbital_levels_from_the_vacuum_eV": {"about": "A thin slab's edges differ from a thick crystal's, and may be those of either face. An empty level within 1.2 eV of the vacuum is left out.", "r²SCAN+rVV10": {"clean_slab_over_the_whole_zone": {"highest_filled": -8.26, "lowest_empty": -5.97}, "free_adsorbate": {"highest_filled": -5.13}, "with_the_adsorbate_on_the_mesh": {"highest_filled": -6.63, "lowest_empty": -4.7, "shares_of_those_on_the_adsorbate": [0.9, 0.01]}}, "HSE06": {"clean_slab_over_the_whole_zone": {"highest_filled": -9.12, "lowest_empty": -5.63}, "free_adsorbate": {"highest_filled": -5.62}, "with_the_adsorbate_on_the_mesh": {"highest_filled": -7.06, "lowest_empty": -4.36, "shares_of_those_on_the_adsorbate": [0.92, 0.01]}}}, "runs_below": "They are those on the slab with its adsorbate, and any that ran out of memory. The references' had like inputs, and are left out with their warnings. The first steps were stopped after six on purpose, which the DFT code can call a failure.", "run_times": ["relaxations with a learned potential, and not DFT (158 atoms): 22 s on one shared H100.", "search for poses with the learned potential PET-MAD-S 1.6.0 and D3 (158 atoms): 1,786 s on 16 vCPUs (AMD EPYC).", "r²SCAN+rVV10 first steps from several poses in the DFT code, 3 runs (158 atoms): 172 to 575 s each on 8 vCPUs (AMD EPYC, Intel Xeon).", "r²SCAN+rVV10 relaxation, 2 runs (158 atoms): 212 to 589 s each on 8 vCPUs (Intel Xeon).", "r²SCAN+rVV10 single point, 2 runs (158 atoms): 270 to 616 s each on 8 vCPUs (AMD EPYC).", "rev-vdW-DF2 and RPBE single points (158 atoms): 47 s on 8 vCPUs (AMD EPYC).", "HSE06 single point (158 atoms): 405 s on 8 vCPUs (AMD EPYC).", "run in the DFT code that needed more memory: 695 s on 8 vCPUs (AMD EPYC).", "ωB97M-V single point (158 atoms): 1,429 s on 16 vCPUs (Intel Xeon)."]}